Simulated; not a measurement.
{"title": "Selective deposition: the packing of a layer of BuSH [butanethiol] on bare C54-TiSi₂(001)", "series": [{"series": "Selective deposition: a layer of BuSH [butanethiol] on each surface", "what_changes": "the surface"}, {"series": "Selective deposition: a layer of each inhibitor on bare C54-TiSi₂(001)", "what_changes": "the inhibitor"}], "layer": "a layer of C₄H₉S and H from BuSH, held by S–Si bonds", "equation": "BuSH → C₄H₉S* + H*", "notation": "A star marks what is bound to the surface. The bonds to the face that are named or listed are only those of each molecule's largest fragment.", "method": {"slab": "The slab was cut from the bulk crystal, with 4 atomic layers. The lowest 2 are held at the bulk's places. For this record DFT relaxed all but the 48 held atoms of the slab's 96 (Ti₃₂Si₆₄), in a periodic cell of 12.55 by 12.62 Å at 98° (1.57 nm²) that is 27.5 Å high.", "dft": "Plane-wave PAW DFT, with a cutoff of 510 eV (around which the plane waves fade out), a 2×2 mesh of k-points shifted from Γ by 0.5 and 0.5 of a step, Gaussian smearing of 0.2 eV and a dipole correction. Each gas is one molecule in a box, at the same cutoff. Structures were converged on r²SCAN+rVV10's own forces, nearly always to 0.04 eV/Å, and to 0.1 unless a doubt says otherwise, by our optimiser, in which a learned potential only chooses the next point. Each energy is then a single point with a search for lower electronic states, magnetic ones included. The values in optB88-vdW, rev-vdW-DF2 and RPBE are such single points on r²SCAN+rVV10's structures, and not those methods' own minima or saddles. RPBE has no dispersion term, so can put a state that dispersion binds, as it does a large adsorbed molecule, far too high.", "form": "Its form is the product of a first reaction on the clean face: scission of its S–H bond. Our rule on r²SCAN+rVV10's rates picked it as the likeliest to last, of the forms that were calculated.", "search": "Molecules were added one at a time, from 693 starts in all, which the potential PET-MAD (PET-MAD-S 1.6, learned from r²SCAN without spin), with D3(BJ) added, relaxed and ranked. In that search each took the lowest site that was left, and the earlier ones kept theirs, though DFT may have preferred other sites at each coverage. The best were also annealed from 450 K with a second learned potential. At each listed coverage DFT took a few steps from the best few of each search, and relaxed the lowest. A lower packing may exist."}, "known_errors": ["This method's transition states missed our check against measurements: r²SCAN+rVV10 put 18 of 19, mostly of small molecules on silicon and metals, lower against the gas than experiments do, and was off by 0.38 eV on average (76% of their mean size, or 3.7 decades in a rate at 250 °C), and rev-vdW-DF2 by 0.30 eV (59%). A second check judged r²SCAN+rVV10's mean errors by pass marks that we fixed beforehand. Its measurements are mostly of small molecules, and its desorptions mostly of weakly bound ones, near 200 K. The 55 free-energy barriers to desorption from metals were 22% off, mostly too high, which passes, but is no better than guessing one value for all (rev-vdW-DF2 was 30% off, mostly too low, and misses). Without Au and Ag r²SCAN+rVV10's error is 32%, which would miss. The 31 on bare oxides and graphite were 18% off, which passes (rev-vdW-DF2 was 29% off, and misses). The 20 prefactors of desorption were 1.5 decades off, mostly too high, which only just passes, but is no better than guessing one value for all. The 16 free-energy barriers to a first reaction on metals were 26% off, mostly too low, which misses (rev-vdW-DF2 was 26% off, mostly too low, and misses). The 14 free-energy barriers to a layer's decomposition on metals were 51% off, mostly too high, which misses, and is no better than guessing one value for all (rev-vdW-DF2 was 50% off, and misses). The worst was four times too high, in a perfect layer that left its fragments no free site, and 3 more layers gave no value. The 10 chances that a precursor reacts at a collision were 4.2 decades off, too high in 8, which misses, and is no better than guessing one value for all (rev-vdW-DF2 was 4.0 decades off, too high in 8, and misses). About half of those references are our estimates from the dose that saturates a face, whereas the calculation is for its best site. The 12 chances that H₂ or CH₄ reacts at a collision with a metal were 1.6 decades off, too high in 12, which passes (rev-vdW-DF2 was 1.0 decades off, too high in 10, and passes). The 43 full layers' densities were 27% off, which misses. On metals the outcome was right for 42 of 43 molecules that react on heating, and 18 of 27 that leave whole, which misses. Another 5 of its slowest cases hadn't ended. No rate was checked for a precursor of Mo, Ru or Hf, on a native oxide, or for any precursor on a layer.", "Of 30 random early layers that were searched again, twice as hard and from another seed, 28 (nine on conductors) were compared in r²SCAN+rVV10, as the other two had since been given another form. The full layer's count changed in 10 (36%), by one molecule in seven and by two in three, so its density is rough. At the same coverage the mean energy of adding moved by 0.05 eV on average (4% of its mean size), either way. The first molecule's moved by over 0.1 eV in five, and by 0.69 eV (32%) at most.", "This four-layer slab takes a slight (2×1) distortion, which is calculated and not a measured one.", "Every molecule takes one form, that of the first on the clean face, and counts only if it lies about as close to the face as that. Later reactions, such as further bonds to the face or cross-links, are left out, as are the barriers to adding each molecule. The cell holds a whole number of molecules, so the density comes in steps of 0.64 per nm². A real layer has disorder and gaps that so small a cell can't show.", "Energies are electronic ones, extrapolated to no smearing, with no zero-point, thermal or entropy terms and no spin–orbit coupling. They hold for this slab and coverage, and the slab's size wasn't varied for this case.", "These are calculated steps on ideal slabs, and no forecast of whether or where a film grows, even where the methods agree. A rule that we built on such steps called 22 of 50 published cases of selective deposition rightly (44%), where always saying “no selectivity” gets 25.", "The TiSi₂(001) slab isn't in its lowest form. The values here count from the slab as it was prepared, unless they say otherwise. We didn't test whether a state has taken a lower form."], "coverages": {"about": "An energy of adding is the equation's, for each molecule that was added since the row before, and is negative where that is favourable. Heights are those of each molecule's top atom above the clean face's four highest heavy atoms. The hidden share and the widest opening (a circle's diameter) are of the molecules' van der Waals spheres, seen from straight above. The spacing is the mean distance to the nearest molecule's foot. Charges are Bader's, for each molecule's largest fragment. All but the energies are r²SCAN+rVV10's.", "in_order": [{"molecules": 0, "per_nm2": 0.0, "dipole_e_Å": 0.05, "work_function_eV": 3.83}, {"molecules": 1, "per_nm2": 0.6, "energy_of_adding_eV": {"r²SCAN+rVV10": -2.12, "rev-vdW-DF2": -2.06, "optB88-vdW": -2.1, "RPBE": -0.91}, "bonds_to_the_face": {"S–Ti": {"for_each_molecule": 1.0, "mean_Å": 2.56}, "S–Si": {"for_each_molecule": 1.0, "mean_Å": 2.32}}, "heights_Å": [4.9], "spacing_Å": 12.5, "hidden_share": 0.25, "widest_opening_Å": 8.8, "charge_e": -0.7, "dipole_e_Å": 0.3, "work_function_eV": 3.54}, {"molecules": 2, "per_nm2": 1.3, "bonds_to_the_face": {"S–Ti": {"for_each_molecule": 1.0, "mean_Å": 2.61}, "S–Si": {"for_each_molecule": 1.0, "mean_Å": 2.32}}, "heights_Å": [4.5, 4.8], "spacing_Å": 8.1, "hidden_share": 0.46, "widest_opening_Å": 4.4, "charge_e": -0.74, "dipole_e_Å": 0.54, "work_function_eV": 3.25}, {"molecules": 3, "per_nm2": 1.9, "bonds_to_the_face": {"S–Ti": {"for_each_molecule": 1.0, "mean_Å": 2.61}, "S–Si": {"for_each_molecule": 1.0, "mean_Å": 2.32}}, "heights_Å": [4.5, 5.0, 5.2], "spacing_Å": 4.7, "hidden_share": 0.66, "widest_opening_Å": 4.5, "charge_e": -0.71, "dipole_e_Å": 0.61, "work_function_eV": 3.17}, {"molecules": 4, "per_nm2": 2.6, "bonds_to_the_face": {"S–Ti": {"for_each_molecule": 1.0, "mean_Å": 2.59}, "S–Si": {"for_each_molecule": 1.0, "mean_Å": 2.33}}, "heights_Å": [4.5, 4.5, 5.6, 6.2], "spacing_Å": 4.6, "hidden_share": 0.81, "widest_opening_Å": 3.1, "charge_e": -0.71, "dipole_e_Å": 0.68, "work_function_eV": 3.09}, {"molecules": 5, "per_nm2": 3.2, "bonds_to_the_face": {"S–Ti": {"for_each_molecule": 1.0, "mean_Å": 2.55}, "S–Si": {"for_each_molecule": 1.0, "mean_Å": 2.37}}, "heights_Å": [4.4, 5.3, 6.0, 6.4, 7.6], "spacing_Å": 4.3, "hidden_share": 0.87, "widest_opening_Å": 3.0, "charge_e": -0.66, "dipole_e_Å": 0.6, "work_function_eV": 3.2}, {"molecules": 6, "per_nm2": 3.8, "bonds_to_the_face": {"S–Ti": {"for_each_molecule": 1.0, "mean_Å": 2.51}, "S–Si": {"for_each_molecule": 0.8, "mean_Å": 2.33}}, "heights_Å": [5.3, 5.9, 6.2, 6.7, 6.8, 7.2], "spacing_Å": 4.3, "hidden_share": 0.96, "widest_opening_Å": 1.4, "charge_e": -0.64, "dipole_e_Å": 0.48, "work_function_eV": 3.33}, {"molecules": 7, "per_nm2": 4.5, "bonds_to_the_face": {"S–Ti": {"for_each_molecule": 1.1, "mean_Å": 2.51}, "S–Si": {"for_each_molecule": 0.7, "mean_Å": 2.3}}, "heights_Å": [6.3, 6.5, 7.2, 7.3, 7.4, 7.5, 7.6], "spacing_Å": 4.0, "hidden_share": 0.96, "widest_opening_Å": 1.0, "charge_e": -0.61, "dipole_e_Å": 0.5, "work_function_eV": 3.32}, {"molecules": 8, "per_nm2": 5.1, "is": "the full layer", "bonds_to_the_face": {"S–Ti": {"for_each_molecule": 1.1, "mean_Å": 2.54}, "S–Si": {"for_each_molecule": 0.8, "mean_Å": 2.28}}, "heights_Å": [6.8, 6.9, 7.4, 7.5, 7.7, 7.7, 7.8, 7.9], "spacing_Å": 3.7, "hidden_share": 0.99, "widest_opening_Å": 0.7, "charge_e": -0.62, "dipole_e_Å": 0.64, "work_function_eV": 3.17}, {"molecules": 9, "per_nm2": 5.7, "is": "one more than the full layer", "bonds_to_the_face": {"S–Ti": {"for_each_molecule": 1.1, "mean_Å": 2.53}, "S–Si": {"for_each_molecule": 0.8, "mean_Å": 2.3}}, "heights_Å": [7.2, 7.3, 7.3, 7.6, 7.8, 7.9, 8.0, 8.0, 8.2], "spacing_Å": 3.4, "hidden_share": 1.0, "widest_opening_Å": 0.1, "charge_e": -0.61, "dipole_e_Å": 0.63, "work_function_eV": 3.17}]}, "full_layer": {"criterion": "By our own criterion the layer is full once further molecules would each gain over 1.4 eV less than the first, on average. That is, roughly and within bounds of our own, how much more weakly a molecule could bind and still be taken up and stay at 200 °C.", "molecules": 8, "per_nm2": 5.1, "count_by_each_method_among_the_listed_coverages": {"r²SCAN+rVV10": 8, "rev-vdW-DF2": 8, "optB88-vdW": 8, "RPBE": 8}}, "values": [{"quantity": "the energy of adding the first molecule", "eV": {"r²SCAN+rVV10": -2.12, "rev-vdW-DF2": -2.06, "optB88-vdW": -2.1, "RPBE": -0.91}, "agreement": "The slab's 3 methods with dispersion agree on the sign, and span 0.06 eV, or 3% of r²SCAN+rVV10's value. RPBE, without dispersion, has the same sign as r²SCAN+rVV10."}, {"quantity": "the mean energy of adding a molecule, up to the full layer", "eV": {"r²SCAN+rVV10": -1.88, "rev-vdW-DF2": -1.82, "optB88-vdW": -1.96, "RPBE": -0.41}, "agreement": "The slab's 3 methods with dispersion agree on the sign, and span 0.14 eV, or 7% of r²SCAN+rVV10's value. RPBE, without dispersion, has the same sign as r²SCAN+rVV10."}], "notes": ["On a 3×3 mesh of k-points, r²SCAN+rVV10 moves the first molecule's energy by -0.01 eV (1%).", "On a 3×3 mesh of k-points, r²SCAN+rVV10 moves the full layer's mean energy by +0.00 eV (0%)."], "structure": {"about": "The full layer as r²SCAN+rVV10 relaxed it, in Å, without the hydrogens on carbon. The vacuum lies along +z.", "cell_in_the_plane": [[12.55, 0.0], [-1.76, 12.49]], "molecules": ["C 4.48 5.06 19.40; C 4.09 5.60 18.03; C 3.98 4.52 16.96; C 3.67 5.11 15.60; S 3.32 3.75 14.41; H 10.58 6.57 13.57", "C 9.87 12.33 19.69; C 10.47 12.16 18.30; C 9.63 11.26 17.40; C 10.29 11.10 16.05; S 9.38 9.97 14.91; H 5.01 0.23 13.75", "C 12.97 4.34 19.35; C 12.01 4.00 18.22; C 12.74 3.54 16.96; C 11.79 3.27 15.80; S 12.44 1.98 14.69; H 5.92 5.07 13.49", "C 2.64 12.72 19.19; C 1.96 13.32 17.97; C 1.83 12.31 16.83; C 0.97 12.84 15.69; S 0.69 11.53 14.43; H 4.68 7.23 13.52", "C 8.91 7.41 18.70; C 7.94 6.95 17.63; C 8.60 6.01 16.63; C 7.62 5.48 15.59; S 8.53 4.34 14.47; H 7.11 0.97 13.63", "C 0.17 8.45 19.56; C -0.02 8.80 18.09; C 0.24 7.61 17.17; C 0.03 7.92 15.70; S 0.56 6.50 14.68; H 5.54 2.43 13.65", "C 4.96 9.15 18.91; C 3.89 9.16 17.82; C 4.49 9.20 16.42; C 3.41 9.23 15.35; S 4.06 9.96 13.78; H 7.15 8.49 13.69", "C 5.71 15.30 18.52; C 6.42 14.19 17.75; C 5.55 13.61 16.64; C 6.20 12.46 15.90; S 7.64 13.09 14.94; H 8.75 6.96 13.60"], "atoms_of_the_face_that_they_are_bonded_to": "Ti 0.45 2.33 12.43; Ti 2.30 11.69 12.48; Ti 9.40 5.55 12.49; Ti 5.69 8.45 12.40; Ti 4.94 3.77 12.47; Ti 8.55 0.93 12.48; Ti 1.23 6.94 12.45; Ti 10.34 10.05 12.49; Si 8.35 8.13 12.60; Si 7.70 3.39 12.45; Si 3.87 6.47 12.34; Si -0.33 12.37 12.52; Si 6.58 5.96 12.29; Si 2.76 8.98 12.28; Si 2.23 4.51 12.52; Si 5.82 1.18 12.70; Si 11.06 7.58 12.36; Si 8.25 11.43 13.63"}, "run_times": ["search for a layer's packing with the learned potential PET-MAD and D3(BJ), 10 runs (111 to 246 atoms): 352 to 743 s each on 32 vCPUs (AMD EPYC, Intel Xeon).", "r²SCAN+rVV10 relaxation, with the learned potential PET-MAD choosing the steps, 3 runs (96 to 201 atoms): 119 to 292 s each on 16 vCPUs (AMD EPYC, Intel Xeon).", "r²SCAN+rVV10 single point, with a search for lower electronic states, 15 runs (96 to 231 atoms): 530 to 3,654 s each on 16 vCPUs (AMD EPYC, Intel Xeon).", "anneals by molecular dynamics, and relaxations with a learned potential, and not DFT, 9 runs (111 to 231 atoms): 44 to 224 s each on one shared H100.", "r²SCAN+rVV10 start of a relaxation, with the learned potential PET-MAD choosing the steps, 45 runs (111 to 231 atoms): 101 to 1,194 s each on 16 vCPUs (AMD EPYC, Intel Xeon).", "r²SCAN+rVV10 relaxation of a molecule in the DFT code, with the learned potential PET-MAD choosing the steps (15 atoms): 36 s on 8 vCPUs (AMD EPYC).", "r²SCAN+rVV10 single point of a molecule in the DFT code, with a search for lower electronic states (15 atoms): 39 s on 8 vCPUs (AMD EPYC).", "search for a layer's weakest molecule with the learned potential PET-MAD and D3(BJ) (216 atoms): 101 s on 16 vCPUs (Intel Xeon).", "rev-vdW-DF2 single point, with a search for lower electronic states, 10 runs (96 to 231 atoms): 299 to 991 s each on 16 vCPUs (AMD EPYC, Intel Xeon).", "optB88-vdW single point, with a search for lower electronic states, 10 runs (96 to 231 atoms): 212 to 1,062 s each on 16 vCPUs (AMD EPYC, Intel Xeon).", "RPBE single point, with a search for lower electronic states, 10 runs (96 to 231 atoms): 314 to 1,299 s each on 16 vCPUs (Intel Xeon).", "rev-vdW-DF2 single point of a molecule in the DFT code, with a search for lower electronic states (15 atoms): 28 s on 8 vCPUs (AMD EPYC).", "optB88-vdW single point of a molecule in the DFT code, with a search for lower electronic states (15 atoms): 29 s on 8 vCPUs (AMD EPYC).", "RPBE single point of a molecule in the DFT code, with a search for lower electronic states (15 atoms): 17 s on 8 vCPUs (AMD EPYC)."]}